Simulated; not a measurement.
{"formula": "Rb2CoMnS4", "space_group": "Fddd", "property": "Bader charges", "method": {"name": "r²SCAN+rVV10, with Bader's analysis of the density", "program": "our DFT code", "known_error": "In our tests on over 100 crystals, our DFT code's and VASP's mean charges of an element differed by 0.01 e in the median, and by about 0.3 e at most, in perchlorates, where our DFT code's match a calculation with all the electrons."}, "notes": ["A Bader charge is not an oxidation state: in a salt it's usually smaller, and in an alloy it also counts how the atoms share the space.", "Our own script averages the atoms' charges, and gives any maximum of the density on a bond between two like atoms of a non-metal or metalloid to those atoms.", "Electrons between the atoms, as in an electride, count as an atom's unless the density has a maximum there.", "The remaining notes are on the crystal's structure and ground state.", "r²SCAN+rVV10 can give a metal moments that are too large, or that the real one lacks, and can choose the wrong order."], "caution": "The crystal's structure or ground state is in some doubt; see the notes after the results.", "values": {"mean_charges_e": {"Rb": 0.83, "Co": 0.86, "Mn": 1.14, "S": -0.91}, "mean_basin_volumes_Å3": {"Rb": 27.5, "Co": 11.7, "Mn": 11.3, "S": 31.6}}, "structure": {"origin_choice": 2, "cell": {"a": 5.341, "b": 13.243, "c": 23.13}, "sites": [["Rb", "16g", 0.125, 0.125, 0.4467], ["Co", "8a", 0.125, 0.125, 0.125], ["Mn", "8b", 0.125, 0.125, 0.625], ["S", "32h", 0.1275, 0.28, 0.9286]], "relaxed_in": "r²SCAN+rVV10", "starting_structure": "a calculated one from the Alexandria database"}, "ground_state": {"method": "r²SCAN+rVV10", "program": "our DFT code", "energy_above_hull_meV_per_atom": 12, "magnetic_order": "ferrimagnetic", "kind_of_order_is_decided_in_this_method": false}, "notes_on_the_results": {"notes": ["The remaining notes are on the crystal's structure and ground state.", "The ground state's bands, in r²SCAN+rVV10, touch or overlap only slightly, and that functional can close a real gap."]}, "run_times": {"this_property": ["Our DFT code, r²SCAN+rVV10 single point with Bader charges (16 atoms, 320 k-points, spin-polarised): 1.9 min on 16 vCPUs (Intel Xeon)."]}}